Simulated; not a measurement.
{"formula": "FeAlW2O8", "space_group": "P-1", "property": "band gap", "method": {"name": "HSE06, without phonons or spin–orbit coupling", "program": "dft", "known_error": "In our tests on 44 magnetic insulators of 3d metals, HSE06 missed the measured gap, mostly an edge of absorption, by 0.7 eV on average, and was usually too wide."}, "notes": ["Whether the gap is direct is judged in the zone of the magnetic cell, which is twice as large as the crystal's primitive cell and folds its bands.", "Spin–orbit coupling, which is left out, may change this gap.", "An atomic sphere holds only a third to three quarters of a 4d or 5d ion's spin.", "The remaining notes are on the crystal's structure and ground state.", "The gap in r²SCAN+U may be too narrow, but a U on Mo or W can also open a gap in a crystal that is really a metal.", "The magnetic orders were compared without spin–orbit coupling, which is strong on W, and can change which is lowest.", "r²SCAN+U can choose the wrong magnetic order, or give one to a crystal that really has none.", "With a U, an order of the d orbitals can distort a crystal far more than it really does."], "caution": "Some of these results are doubtful; see the notes after them.", "values": {"band_gap_eV": 1.16, "gap_type": "indirect", "least_direct_gap_eV": 1.2, "band_gap_with_spin_orbit_eV": null, "sizes_of_the_largest_moments_within_atomic_spheres_μB": {"Fe": 3.87, "W": 0.35}}, "structure": {"cell": {"a": 5.024, "b": 5.481, "c": 9.075, "alpha": 89.91, "beta": 89.42, "gamma": 88.92}, "sites": [["Fe", "2i", 0.2389, 0.3471, 0.249], ["Al", "2i", 0.2458, 0.3412, 0.7486], ["W", "2i", 0.2553, 0.8311, 0.4993], ["W", "2i", 0.2577, 0.8322, 0.0006], ["O", "2i", 0.0719, 0.6328, 0.1409], ["O", "2i", 0.088, 0.1213, 0.1088], ["O", "2i", 0.0944, 0.1162, 0.6129], ["O", "2i", 0.0965, 0.6059, 0.636], ["O", "2i", 0.3978, 0.6137, 0.8667], ["O", "2i", 0.4163, 0.1227, 0.8806], ["O", "2i", 0.4225, 0.1235, 0.3857], ["O", "2i", 0.4272, 0.6376, 0.3613]], "relaxed_in": "r²SCAN+U (U = 2.5 eV on Fe and 3 eV on W)", "starting_structure": "a calculated one from the Materials Project"}, "ground_state": {"method": "r²SCAN+U", "program": "dft", "energy_above_hull_meV_per_atom": 74, "band_gap_eV": 1.25, "band_gap_with_spin_orbit_eV": 1.23, "magnetic_order": "antiferromagnetic"}, "notes_on_the_results": {"notes": ["HSE06 can hold up moments and open a false gap in a compound of a 4d or 5d metal that is really a metal, as many ruthenates and molybdates are.", "HSE06 with spin–orbit coupling isn't set up here for magnets. The change that the coupling makes in r²SCAN+U would leave a gap of 1.15 eV, but what it does to this partly filled shell there needn't hold in HSE06.", "The remaining notes are on the crystal's structure and ground state.", "The crystal's relaxation began in space group P2/c with 24 atoms in the primitive cell, and didn't keep that symmetry.", "A U works against bonds between atoms of Mo or W, and favours moments in their place. In this crystal, atoms of Mo or W have moments, and their polyhedra share edges or faces. Not all such neighbours really bond. But if these do, their moments, their couplings and the gap may be false, and a form with shorter bonds may be more stable. An oxide may also seem much more stable than it is: of 36 with such moments, the U lowered the energy above the hull in 28, and by over 100 meV per atom in 11."]}, "run_times": {"this_property": ["HSE06 single point with band energies, 2 runs (48 atoms, 16 k-points, bands at 8 k-points, spin-polarised): 95 s to 1.7 min each on 32 vCPUs (AMD EPYC).", "PBEsol+U single point, 2 runs (48 atoms, 8 k-points, spin-polarised): 22 to 30 s each on 4 vCPUs (AMD EPYC).", "PBEsol+U search for the lowest filling of the orbitals (48 atoms, 8 k-points, spin-polarised, light settings): 1.9 min on 16 vCPUs (AMD EPYC).", "Together these used 2.3 vCPU-hours."]}}